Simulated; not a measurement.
{"formula": "La2YP2", "space_group": "P4/mbm", "property": "plasma frequency and Fermi velocity", "method": {"name": "r²SCAN+rVV10", "program": "The DFT code and BoltzTraP2 26.3.1", "known_error": "In our tests on 28 metals, its plasma frequencies missed the measured ones by 13% in the median and were mostly too high, most of all in the magnets Fe and FeSn, at 1.7 and 2.6 times the measured."}, "notes": ["BoltzTraP2 interpolated the bands from 216 irreducible k-points. The sums over the Fermi surface are at 300 K, without spin–orbit coupling. The plasma frequency is Drude's, unscreened. All electrons are taken to have one mean free path λ, which isn't calculated. Correlations that make electrons heavier are left out.", "These are the figures of the magnetic order that is given, and can change much with that order."], "caution": "The crystal's structure or ground state is in some doubt; see the notes after the results.", "values": {"plasma_frequency_eV": 2.77, "rms_fermi_velocity_1e5_m_per_s": 3.06, "resistivity_times_mean_free_path_1e-16_ohm_m2": 21.8, "lowest_plasma_frequency_eV": 2.51, "highest_plasma_frequency_eV": 3.23, "resistivity_times_mean_free_path_along_best_axis_1e-16_ohm_m2": 16.7, "resistivity_times_mean_free_path_along_worst_axis_1e-16_ohm_m2": 25.7, "spin_polarisation_of_current_percent": 8}, "structure": {"cell": {"a": 7.87, "c": 4.112}, "sites": [["La", "4g", 0.1478, 0.6478, 0], ["Y", "2b", 0, 0, 0.5], ["P", "4h", 0.3381, 0.8381, 0.5]], "relaxed_in": "r²SCAN+rVV10", "starting_structure": "a calculated one from the Alexandria database"}, "ground_state": {"method": "r²SCAN+rVV10", "program": "dft", "energy_above_hull_meV_per_atom": 43, "magnetic_order": "ferromagnetic", "kind_of_order_is_decided_in_this_method": false}, "notes_on_the_results": {"notes": ["The plasma frequency is 2.51 eV in the ab plane and 3.23 along c, with a root mean square of 2.77.", "The resistivity times λ is 25.7 × 10⁻¹⁶ Ω m² in the ab plane and 16.7 along c, with a harmonic mean of 21.8.", "The mean plasma frequency is 2.04 eV for the majority spin and 1.88 eV for the minority spin, which add in squares. In these sums the two spins have 0.51 and 0.29 states per eV and atom, with root-mean-square velocities of 2.81 and 3.46 × 10⁵ m/s. With one relaxation time, the current's spin polarisation is 8%, in favour of the majority spin.", "The remaining notes are on the crystal's structure and ground state.", "The magnetic order is undecided, since the lowest states are too close to rank with confidence. DFT often gives a metal weak moments that the real one lacks, so this one's may not be real."]}, "run_times": {"this_property": ["r²SCAN+rVV10 single point with band energies, 5 runs (10 atoms, 350 k-points, spin-polarised): from 15 s (bands at 42 k-points) to 38 s (bands at 320 k-points) on 16 vCPUs (AMD EPYC), summing to 2.0 min.", "BoltzTraP2, band interpolation and Boltzmann transport, 3 runs (10 atoms): from 3 s (12 bands, 42 irreducible k-points) to 3 s (14 bands, 216 irreducible k-points) on 4 vCPUs (AMD EPYC), summing to 9 s.", "Together these used 33 vCPU-minutes."]}}